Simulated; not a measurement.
{"formula": "KBe2AlF8", "space_group": "R-3m", "property": "band gap", "method": {"name": "HSE06, without phonons or spin–orbit coupling, but for the values that name the coupling", "program": "dft"}, "notes": ["Coordinates of k are in the reciprocal axes of the conventional cell."], "values": {"band_gap_eV": 8.99, "gap_type": "indirect", "valence_top_at": "zone-boundary point k = (0, 0, 1.5)", "conduction_bottom_at": "Γ", "least_direct_gap_eV": 9.11, "least_direct_gap_at": "Γ", "band_gap_with_spin_orbit_eV": 8.97}, "structure": {"cell": {"a": 5.012, "c": 22.678}, "sites": [["K", "3a", 0, 0, 0], ["Be", "6c", 0, 0, 0.2391], ["Al", "3b", 0, 0, 0.5], ["F", "6c", 0, 0, 0.3044], ["F", "18h", 0.1666, 0.8334, 0.4534]], "relaxed_in": "r²SCAN", "starting_structure": "a calculated one from the Alexandria database"}, "ground_state": {"method": "r²SCAN", "program": "dft", "energy_above_hull_meV_per_atom": 38, "band_gap_eV": 7.62, "magnetic_order": "none"}, "notes_on_the_results": {"notes": ["The gap with spin–orbit coupling is HSE06's, less the 0.02 eV that the coupling takes from the gap in r²SCAN on this structure."], "on_the_method": {"known_error": "In our tests on 19 halides to which it gave over 6 eV, HSE06 was 2 eV narrower than the measured gap on average."}}, "run_times": {"this_property": ["HSE06 single point with band energies (12 atoms, 32 k-points, bands at 1 k-point): 6 s on 16 vCPUs (Intel Xeon).", "r²SCAN+SOC single point with band energies (12 atoms, 64 k-points, with a search for the band edges over many further k-points): 5 s on 16 vCPUs (Intel Xeon).", "Together these used 2.9 vCPU-minutes.", "Of these, the runs added for a study of the band edges with spin–orbit coupling (methods run: r²SCAN+SOC) used 80 vCPU-seconds.", "A calculation may also rest on runs that weren't added for it."]}}